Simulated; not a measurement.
{"formula": "NdPt2", "space_group": "Fd-3m", "property": "relaxed structure and ground state", "method": {"name": "rVV10", "program": "VASP 6.6.1", "in_general": "The crystal is relaxed with density functional theory in VASP, a plane-wave PAW code, using rVV10, a nonlocal van der Waals functional, with spin. DFT starts from a learned potential's guess (PET-MAD or PET-OMat) where that lies near the starting structure, and from the starting structure too where the guess goes far. A few collinear magnetic orders are tried wherever a moment survives, and the relaxation keeps the starting symmetry unless such an order lowers it. All this is at 0 K, for perfectly ordered crystals, without zero-point energy, spin–orbit coupling or a Hubbard U. VASP gives the energies, forces and stresses, and our own optimiser moves the atoms and the cell, with the stress corrected for the finite cutoff.", "caveats": ["Holding 4f in the core can leave false steps in formation energy against La and Lu, which keep it in the valence. We haven't measured them in rVV10. A frozen 4f shell overstates the lanthanides' contraction. In our r²SCAN tests against measured cells, insulators' volumes were typically 2% too large with Pr or Nd and 1 to 2% too small with Dy to Tm, against 0.5% too large with Y, La or Lu.", "Our PAW files hold the 4f electrons of Nd in the core, as those of a trivalent ion, so its 4f moments and levels are left out unless a method treats that shell by name."]}, "notes": ["Nd is calculated as trivalent, with its 4f electrons held in the core, so their moment and levels are left out.", "Holding 4f in the core can leave false steps in formation energy against La and Lu, which keep it in the valence. We haven't measured them in rVV10. A frozen 4f shell overstates the lanthanides' contraction. In our r²SCAN tests against measured cells, insulators' volumes were typically 2% too large with Pr or Nd and 1 to 2% too small with Dy to Tm, against 0.5% too large with Y, La or Lu."], "structure": {"origin_choice": 2, "cell": {"a": 7.887}, "sites": [["Nd", "8a", 0.125, 0.125, 0.125], ["Pt", "16d", 0.5, 0.5, 0.5]], "relaxed_in": "rVV10", "starting_structure": "a measured one from the Crystallography Open Database", "before_relaxation": {"space_group": "Fd-3m", "origin_choice": 2, "cell": {"a": 7.694}, "sites": [["Nd", "8a", 0.125, 0.125, 0.125], ["Pt", "16d", 0.5, 0.5, 0.5]]}}, "values": {"volume_Å3_per_atom": 20.44, "density_g_per_cm3": 14.47, "formation_energy_eV_per_atom": -1.029, "band_gap_eV": 0.0, "magnetic_order_without_4f_moments": "none"}, "measured": ["Measured at an unlisted temperature: a = 7.694 Å (Compton and Matthias, Acta Crystallographica 12, 651, 1959; COD 2310887). The relaxed volume is 7.7% larger."], "notes_on_the_results": {"notes": ["Relaxed NdPt₂: space group Fd-3m, 6 atoms in the primitive cell, 20.44 Å³ per atom, 14.47 g/cm³", "Neighbours: Nd has 12 Pt at 3.27 Å and 4 Nd at 3.42 Å. Pt has 6 Pt at 2.79 Å and 6 Nd at 3.27 Å [icosahedron].", "Formation energy: −1.029 eV per atom, from double hcp Nd (space group P6_3/mmc) and fcc Pt (space group Fm-3m).", "Magnetism: no moments. No lower state came from starting with parallel spins. Nd's 4f moment is left out, since its 4f electrons are held in the core.", "Band gap (rVV10): none, so it is a metal. The density of states at the Fermi level, averaged over about 0.1 eV, is 0.34 per eV per atom."]}, "run_times": {"this_calculation": ["The learned potential PET-OMat, first guess at the structure, which DFT may not use (6 atoms): 8 s on 4 vCPUs (Intel Xeon).", "VASP, rVV10 single point, 4 runs (6 atoms): from 22 s (6×6×6 k-mesh, light settings) to 49 s (7×7×7 k-mesh) on 16 vCPUs, summing to 2.5 min.", "The learned potential PET-OMat, finite-difference Hessian to precondition DFT's relaxation (6 atoms): 8 s on 4 vCPUs (Intel Xeon).", "VASP, rVV10 relaxation (6 atoms, 6×6×6 k-mesh, 3 steps): 77 s on 16 vCPUs (Intel Xeon).", "VASP, rVV10 single point with band energies (6 atoms, 7×7×7 k-mesh, bands at 45 k-points): 55 s on 16 vCPUs (AMD EPYC).", "Together these used 76 vCPU-minutes."]}}